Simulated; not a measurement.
{"material": "amorphous Hf₅₃Lu₄₇ oxide", "family": "amorphous high-κ oxides", "design": {"base": "Hf", "second": "Lu", "second_percent": 47, "third": null, "third_percent": 0, "fourth": null, "fourth_percent": 0, "nitrogen": 0}, "nominal_atomic_percent": {"Hf": 19.17, "Lu": 17.0, "O": 63.83}, "method": "The learned potential PET-MAD-S 1.6 cooled 6 melts of about 100 atoms (starting temperature 4300 to 4500 K) at 95 to 99 K/ps, with its pressure corrected to DFT's, to 45% of their starting temperature, and then to 300 K in a few ps. r²SCAN+rVV10 then relaxed each glass's atoms and volume at 0 K. Springs kept the hot anions from pairing. So fast a quench leaves more disorder than a real glass has, and the composition may really crystallise or unmix. VASP then calculated the cells in r²SCAN+rVV10 at one k-point, without spin. A cell counts as relaxed if no force is over 0.15 eV/Å. A learned potential proposes how the ions follow a strain or a field, and directions in which it slides are pinned. That can leave one cell's modulus a fifth too high. The moduli are Voigt's averages, an upper bound. Neighbours are counted within 1.32 times the cation's usual distance to its three nearest anions, and their means are over the cations. The mean bond length averages each kind of bond's median. The formation energy is from the elements' crystals and molecules, whose runs had their own cutoff and k-meshes, with no correction. The electrons' responses are plain r²SCAN's. The spectrum is of independent electrons on a finer mesh, with the empty bands raised by HSE06's shift. Tauc's line is fitted where α is 30,000 to 200,000 per cm, and no gap is given where it ends well below the cells' lowest transitions. The index is at 633 nm, from ε∞ in a finite field, with that spectrum's dispersion.", "check_against_measurements": {"summary": "Against measurements on dense films and bulk glasses of oxides and oxynitrides, this method's mean error, and its root-mean-square error in a change, were: density 1% low and 5% (45 cases); Young's modulus 18% low and 21% (29 cases); index 1% high and 3% (34 cases); dielectric constant κ 3% low and 37% (76 cases); Tauc gap 13% low and 23% (31 cases, and 1 with no value). Over amorphous materials of all sorts, they were 1% high and 2% for 50 bond lengths, and 1% high and 13% for 53 coordination numbers. No formation energy or thermal conductivity was compared.", "properties": {"density": {"bar": "met", "least_change_taken_as_resolved": "12%"}, "Young's modulus": {"bar": "missed, with an error in a change of 21% (23% among films), against a bar of 11% and 64% for predicting no change", "least_change_taken_as_resolved": "26%"}, "refractive index": {"bar": "missed, with an error in a change of 4.1% among films, against a bar of 3.5% and 19% for predicting no change", "least_change_taken_as_resolved": "7%"}, "dielectric constant κ": {"bar": "missed, with an error in a change of 37% (45% among films), against a bar of 15% and 90% for predicting no change", "least_change_taken_as_resolved": "57%"}, "Tauc gap": {"bar": "missed, with an error in a change of 23%, against a bar of 9% and 39% for predicting no change", "least_change_taken_as_resolved": "26%"}, "mean bond length": {"bar": "missed, with an error in a change of 2.7% among films, against a bar of 2% and 22% for predicting no change", "least_change_taken_as_resolved": "4%"}, "mean coordination number": {"bar": "missed, with an error in a change of 13% (15% among films), against a bar of 10% and 69% for predicting no change", "least_change_taken_as_resolved": "17%"}}}, "density_g_per_cm3": {"mean": 9.338, "standard_error": 0.089, "cells": 6}, "youngs_modulus_gpa": {"mean": 135.692, "standard_error": 8.218, "cells": 6}, "refractive_index": {"mean": 2.039, "standard_error": 0.011, "cells": 4}, "static_dielectric_constant": {"mean": 17.015, "standard_error": 0.809, "cells": 4}, "tauc_gap_ev": {"mean": 5.475, "standard_error": 0.031, "cells": 4}, "mean_coordination": {"mean": 6.273, "standard_error": 0.062, "cells": 6}, "mean_bond_length_angstrom": {"mean": 2.169, "standard_error": 0.004, "cells": 6}, "formation_energy_ev_per_atom": {"mean": -3.76, "standard_error": 0.005, "cells": 6}, "reuss_lower_bound_on_youngs_modulus_gpa": 116.674, "neighbours": {"Hf": {"O": {"number": 6.123, "median_distance_angstrom": 2.093}}, "Lu": {"O": {"number": 6.441, "median_distance_angstrom": 2.249}}, "O": {"Hf": {"number": 1.832, "median_distance_angstrom": 2.093}, "Lu": {"number": 1.724, "median_distance_angstrom": 2.249}}}, "spectrum": {"note": "Near and below the gap it includes the defect states that so fast a quench leaves.", "photon_energy_ev": [4.5, 5.0, 5.5, 6.0, 6.5, 7.0, 7.5, 8.0, 8.5], "epsilon_2": [0.0, 0.0, 0.036, 0.347, 1.222, 2.598, 3.843, 4.586, 4.897]}, "notes_on_the_results": {"remarks": ["HSE06's highest filled and lowest empty levels at Γ, which may be a defect's, lie 5.26, 5.25, 5.33, 5.48 eV apart in the cells. It puts the six levels on each side of the gap 1.15 eV further apart, on average, than r²SCAN does.", "Tauc's line is fitted to the cells' mean r²SCAN spectrum of independent electrons, raised by that much, where α is 30,000 to 200,000 cm⁻¹. α first reaches 10,000 cm⁻¹ at 5.70 eV and 100,000 cm⁻¹ at 6.35 eV.", "The cells' own indices are 2.037, 2.010, 2.064, 2.045, and those cells' mean density is 9.426 g/cm³."]}, "run_times": ["melt and quench on the learned potential PET-MAD-S 1.6 (with VASP's single points, to correct its pressure), 6 runs (97 to 102 atoms): 7,637 to 9,762 s each on 4 vCPUs (AMD EPYC).", "r²SCAN+rVV10 relaxation in VASP, 6 runs (97 to 102 atoms): 2,198 to 4,480 s each on 16 vCPUs (AMD EPYC).", "r²SCAN response to a field in VASP, 4 runs (97 to 102 atoms): 3,892 to 5,695 s each on 16 vCPUs (AMD EPYC).", "r²SCAN+rVV10 force constants in VASP, 4 runs (97 to 102 atoms): 973 to 1,877 s each on 16 vCPUs (AMD EPYC, Intel Xeon).", "r²SCAN+rVV10 elastic constants in VASP, 6 runs (97 to 102 atoms): 1,584 to 3,346 s each on 16 vCPUs (AMD EPYC, Intel Xeon).", "HSE06 levels in VASP, 4 runs (97 to 102 atoms): 506 to 715 s each on 16 vCPUs (AMD EPYC).", "r²SCAN optical spectrum in VASP, 4 runs (97 to 102 atoms): 865 to 2,036 s each on 16 vCPUs (AMD EPYC, Intel Xeon)."]}